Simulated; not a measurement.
{"formula": "Sc9C2Bi3", "space_group": "P-3m1", "property": "relaxed structure and formation energy", "method": {"name": "r²SCAN", "program": "dft", "known_error": "On compounds other than oxides and halides in our tests, it missed measured formation enthalpies by 0.06 eV per atom and volumes by 1.6% on average. Its competing phases and elements may have used any of our builds. Put on one zero, their energies agreed within 0.13 meV per atom in nine of ten, but about one magnetic run in fifty ended in another state."}, "notes": ["A learned potential took the relaxation's first steps, and DFT finished it. No distortion of lower symmetry was looked for, except any that an order of spins or orbitals brings, so the crystal may be unstable against one.", "The values with spin–orbit coupling rest on a further run, with no atom moved and the spins started along c. All the others leave it out. In our tests on four compounds of Pb, formation energies lay 0.12 eV per atom below measured enthalpies on average without the coupling, and 0.03 below with it.", "The hull is built from a list of measured and predicted phases of these elements, in the same method. Most of those were relaxed by a learned potential and then loosely by DFT, which in a few left the potential's cell as it was.", "In our tests the cohesive energies of 22 transition metals missed by 0.4 eV per atom on average, and a compound carries its elements' errors in proportion.", "Without spin–orbit coupling, which lowers free atoms of Tl, Pb, Bi and Po, the cohesive energy is too high.", "The states at the Fermi level are averaged over about 0.1 eV.", "A label such as Sc1 counts that element's sites, in the structure's order.", "The formation energy is relative to hcp Sc (ferromagnetic in r²SCAN, unlike the real metal; the moments lower that metal by about 40 meV per Sc atom), graphite and rhombohedral Bi.", "Our list of phases has no other structure of this formula, so none was compared."], "caution": "Some of these results are doubtful; see the notes after them.", "structure": {"cell": {"a": 6.453, "c": 7.908}, "sites": [["Sc", "3e", 0.5, 0, 0], ["Sc", "6i", 0.1677, 0.8323, 0.3309], ["C", "2d", "1/3", "2/3", 0.1647], ["Bi", "1a", 0, 0, 0], ["Bi", "2d", "1/3", "2/3", 0.6631]], "relaxed_in": "r²SCAN", "before_relaxation": {"source": "a calculated one from the Alexandria database", "space_group": "P-3m1", "cell": {"a": 6.477, "c": 7.943}, "sites": [["Sc", "3e", 0.5, 0, 0], ["Sc", "6i", 0.1686, 0.8314, 0.3294], ["C", "2d", "1/3", "2/3", 0.1652], ["Bi", "1a", 0, 0, 0], ["Bi", "2d", "1/3", "2/3", 0.6637]]}}, "values": {"formation_energy_eV_per_atom": -0.648, "energy_above_hull_meV_per_atom": 40, "cohesive_energy_eV_per_atom": 4.81, "band_gap_eV": 0.0, "states_at_fermi_level_per_eV_per_atom": 0.72, "unenhanced_sommerfeld_coefficient_mJ_per_K2_per_mol_of_atoms": 1.69, "density_g_per_cm3": 6.15, "volume_Å3_per_atom": 20.37, "magnetic_order": "antiferromagnetic", "kind_of_order_is_decided_in_this_method": true, "net_moment_μB_per_formula_unit": 0.0, "formation_energy_with_spin_orbit_eV_per_atom": -0.622, "band_gap_with_spin_orbit_eV": 0.0, "states_at_fermi_level_with_spin_orbit_per_eV_per_atom": 0.72, "dimensions_of_bonding": 3, "is_polar": false, "nearest_neighbours_Å": {"Sc–C": 2.27, "Sc–Bi": 3.21}, "neighbours": {"Sc1": "2 C at 2.27 Å (180° apart), 8 Sc (4 at 3.21 and 4 at 3.23 Å) and 4 Bi (2 at 3.23 and 2 at 3.25 Å)", "Sc2": "1 C at 2.27 Å, 8 Sc (4 at 3.21, 2 at 3.25 and 2 at 3.27 Å) and 4 Bi (1 at 3.21, 1 at 3.22 and 2 at 3.23 Å)", "C": "6 Sc at 2.27 Å [CSc₆ octahedron]", "Bi1": "12 Sc (6 at 3.22 and 6 at 3.23 Å) [cuboctahedron]", "Bi2": "12 Sc (3 at 3.21, 6 at 3.23 and 3 at 3.25 Å) [cuboctahedron]"}, "lowest_mixture_of_other_formulas": [{"formula": "Sc3CBi", "space_group": "Pm-3m", "share_of_atoms": 0.714, "formation_energy_eV_per_atom": -0.765, "structure_is_from": "OQMD"}, {"formula": "Sc2Bi", "space_group": "P4/nmm", "share_of_atoms": 0.214, "formation_energy_eV_per_atom": -0.66, "structure_is_by_analogy": true}, {"formula": "Sc", "share_of_atoms": 0.071}], "energy_above_that_mixture_meV_per_atom": 40}, "notes_on_the_results": {"notes": ["DFT often gives a metal weak moments that the real one lacks, so this one's may not be real."]}, "run_times": {"relaxation_and_ground_state": ["The learned potential PET-MAD, first guess at the structure, which DFT may not use (14 atoms): 13 s on 4 vCPUs (AMD EPYC).", "r²SCAN single point, 4 runs (14 atoms): from 14 s (144 k-points, light settings) to 55 s (144 k-points, spin-polarised, light settings) on 4 vCPUs (AMD EPYC), summing to 1.9 min.", "r²SCAN single point, 14 runs (spin-polarised): from 16 s (14 atoms, 144 k-points, light settings) to 4.6 min (28 atoms, 72 k-points, light settings) on 16 vCPUs (AMD EPYC), summing to 13 min.", "r²SCAN relaxation, 2 runs (spin-polarised): 17 s (14 atoms, 144 k-points, 5 steps) and 85 s (28 atoms, 243 k-points, 4 steps) on 16 vCPUs (AMD EPYC).", "r²SCAN single point with band energies (28 atoms, 243 k-points, bands at 68 k-points, spin-polarised): 92 s on 16 vCPUs (AMD EPYC).", "r²SCAN single point with density of states (28 atoms, 50 k-points, 400-point k-mesh for the density of states, spin-polarised): 38 s on 16 vCPUs (AMD EPYC).", "r²SCAN+SOC single point with density of states (28 atoms, 50 k-points, 400-point k-mesh for the density of states): 89 s on 16 vCPUs (AMD EPYC).", "Together these used 5.0 vCPU-hours."]}}